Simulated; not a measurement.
{"compound": "Ga(iPr-guan)3", "formula": "C27H60GaN9", "g_per_mol": 580.6, "ligands_with_charges_guessed_from_their_bond_lengths": {"iPr-guan": "CC(C)N=C(N(C)C)[N-]C(C)C, bound by 2 N in the start"}, "crystal": "This packing is hypothetical. The start is the measured structure of In(iPr-guan)3 (at 120 K, Barry et al., 2011, doi:10.1039/c1dt10877h; COD 7016836), with its In replaced by Ga. A real crystal of the compound, if there is one, may pack or join in another way, which would probably make it less volatile. As it's used here, it's in P-1 and is made of molecules, with 2 C27H60GaN9 in a primitive cell.", "method": "Plane-wave PAW DFT in VASP 6.6.1, at 520 eV, without spin–orbit coupling. rev-vdW-DF2 relaxed the crystal, with its cell and in its starting symmetry unless a mode at Γ proved clearly unstable, and the free molecule. r²SCAN-D4, r²SCAN+rVV10 and, in all but the dearest crystals, PBE0-D4 are single points on those structures. The compound is taken to stay this crystal and to evaporate whole: melting, other crystal forms, the loss of a ligand and decomposition weren't calculated, so a value doesn't show that it can be sublimed. Each molecule is in a cube that keeps it over 9 Å from its images, with a dipole correction. The crystal's k-mesh is 2×2×1 for its energies, in a primitive cell of 10.4×10.8×16.1 Å, and repeats over at least 10.5 Å for its relaxation. PBE0's exact exchange is cut off at 7 Å in both phases. No larger or smaller molecule was tried in the vapour. Every method shares rev-vdW-DF2's harmonic vibrations. The crystal has no thermal expansion or disorder, which overstates the entropy of sublimation and the pressure. The gas is ideal, with one conformer and any mirror image. Above its melting point the real pressure is the liquid's, which is lower. The vibrations come from finite differences, of 0.007 Å in the gas and 0.007 Å in the crystal, in a cell of 194 atoms at one k-point, with Phonopy and no dipole–dipole correction. Imaginary modes count as real, and none as under 8 cm⁻¹. By our own approximation, each group that can turn has a weak further spring, so that its entropy tends to a free rotor's and doesn't grow without limit.", "known_errors": ["In a check against measurements, rev-vdW-DF2 met our marks for enthalpies and temperatures, but missed our mark for changes between like compounds. They're mostly halides, carbonyls, cyclopentadienyls and β-diketonates, with no amide or alkoxide. Some vibrations, single points and gases' shapes were redone after its first scores.", "On 69 measured crystals the enthalpy's mean error was 13% in rev-vdW-DF2, 13% in r²SCAN-D4, 19% in r²SCAN+rVV10 and 11% in PBE0-D4, with biases of +8%, +3%, +17% and +3%. Part of that is the measurements', as two of one compound differ by 13% on average, in the 39 that have several. In rev-vdW-DF2 the change between 92 like pairs was off by 14 kJ/mol (81% of its mean size), with the right sign in 40 of the 53 changes of 10 kJ/mol or more.", "On 29, the kelvins at which a measured pressure is reached were off by 8%, 12%, 8% and 12%, in that order of methods, and the pressures by a mean 1.0, 1.6, 1.0 and 1.7 powers of ten. For the 16 metal-organics, hypothetical packings included, log10 of the calculated pressure over the measured one averaged +1.2, +1.9, +0.1 and +2.4, and 9 M(acac)3's entropies of sublimation were 12 to 20% too high, which r²SCAN+rVV10's high enthalpies offset.", "Hypothetical packings were off by 24% in 25 enthalpies and 15% in 6 temperatures, in rev-vdW-DF2. The worst temperature, ZrBr4's, was off by -44%.", "A second DFT program, our DFT code, repeated 44 early crystals' static energies on the same structures. It differed by a mean 1.5% in r²SCAN+rVV10, but was always lower in rev-vdW-DF2: by 4 to 7% for compounds with carbon, and by up to 18% for halides.", "In small crystals, 680 eV (six tested) or finer grids (five) moved the static energies by 0.6% at most. Another 3 Å on the least vacuum and the mesh's least repeat (eleven) moved them by up to 0.3%, or 2% in SbI3. A larger cell for the vibrations moved six crystals' entropies by up to 1.6%, and their lowest optical modes by up to 7%, but in 39 whose first cell had forces of over 0.04 eV/Å it moved the entropy by up to 6%, and in 17 of those a low mode by 10 to 58%. ", "For a random 30 early molecules of over 35 atoms, a longer search of the gas's shapes, from another seed, gained at most 0.6 kJ/mol (0.3% of the static energy). "], "spin": {"net_unpaired_electrons": "0", "about": "No other spin of the crystal's own molecule was calculated."}, "sublimation": [{"change": "Ga(iPr-guan)3, crystal → Ga(iPr-guan)3, gas", "static_energy_kJ_per_mol": {"rev-vdW-DF2": 150.8, "r²SCAN-D4": 132.2, "r²SCAN+rVV10": 158.1, "PBE0-D4": 121.2, "range": "36.9 kJ/mol, 26% of their mean size"}, "enthalpy_at_298_K_kJ_per_mol": {"rev-vdW-DF2": 147.1, "r²SCAN-D4": 128.5, "r²SCAN+rVV10": 154.4, "PBE0-D4": 117.5, "range": "36.9 kJ/mol, 27% of their mean size"}, "entropy_at_298_K_and_1_bar_J_per_mol_K": 240, "zero_point_change_kJ_per_mol": -3.7}], "vapour_pressure_over_the_crystal": {"°C": [25, 175, 225, 275], "log10_Pa": {"r²SCAN-D4": [-5.0, 2.5, 4.0, 5.2], "r²SCAN+rVV10": [-9.5, -0.5, 1.3, 2.7], "PBE0-D4": [-3.1, 3.8, 5.1, 6.2]}, "K_at_which_it_is_133_Pa_(1_Torr)": {"rev-vdW-DF2": 502, "r²SCAN-D4": 437, "r²SCAN+rVV10": 527, "PBE0-D4": 399, "range": "128 K, 27% of their mean size"}}, "parts_of_the_first_static_energy_kJ_per_mol": {"parting_the_rigid_molecules_in_rev-vdW-DF2": 157.8, "their_relaxing_in_the_gas_in_rev-vdW-DF2": -7.0, "the_D4_term_of_r²SCAN-D4": 98.6, "the_D4_term_of_PBE0-D4": 148.2}, "in_rev-vdW-DF2": {"mean_bonds_Å": {"relaxed_crystal": {"Ga–N": 2.114}, "gas": {"Ga–N": 2.111}}, "crystal": {"density_g_per_cm3": 1.187, "short_contacts_between_molecules_Å": {"H···H": 2.19, "C···H": 2.84, "C···C": 3.65}, "lowest_optical_modes_at_Γ_cm-1": "28 29 34 36 42 47 50 53 55 56 56 58", "space_group": "P-1", "hall_symbol": "-P 1", "cell_Å_and_degrees": [10.442, 10.814, 16.127, 91.28, 96.315, 115.854], "fractional_sites": "Ga 0.3211 0.1306 0.2544; N 0.6840 0.3127 0.4058; N 0.2163 0.3389 0.0857; N 0.0710 0.7386 0.2778; N 0.5472 0.2317 0.2691; N 0.4251 0.1964 0.3785; N 0.2794 0.1583 0.1277; N 0.2640 0.2932 0.2291; N 0.1213 0.9805 0.2812; N 0.2879 0.9215 0.2434; C 0.5548 0.2483 0.3525; C 0.2521 0.2652 0.1465; C 0.1572 0.8782 0.2671; C 0.8073 0.2883 0.3952; C 0.7046 0.4066 0.4769; C 0.2952 0.3857 0.0152; C 0.1077 0.3866 0.0921; C 0.0191 0.6406 0.2048; C 0.9844 0.6966 0.3458; C 0.6152 0.4034 0.1629; C 0.7154 0.2323 0.1727; C 0.3118 0.0052 0.4683; C 0.3284 0.2387 0.5032; C 0.3644 0.0890 0.0053; C 0.1292 0.9318 0.0484; C 0.1586 0.4088 0.3137; C 0.4245 0.4987 0.3257; C 0.9220 0.0177 0.2056; C 0.9530 0.0192 0.3621; C 0.3952 0.8054 0.1595; C 0.5087 0.9075 0.3041; C 0.6628 0.3191 0.2230; C 0.4021 0.1603 0.4642; C 0.2353 0.0831 0.0451; C 0.2839 0.4262 0.2658; C 0.9725 0.9578 0.2805; C 0.3653 0.8367 0.2467; H 0.7785 0.2055 0.3460; H 0.8440 0.2557 0.4542; H 0.8992 0.3814 0.3791; H 0.6105 0.4268 0.4775; H 0.7990 0.5065 0.4730; H 0.7241 0.3663 0.5371; H 0.3833 0.3560 0.0179; H 0.3422 0.4997 0.0165; H 0.2254 0.3432 0.9546; H 0.0460 0.3397 0.1432; H 0.0321 0.3554 0.0332; H 0.1540 0.5002 0.1026; H 0.0950 0.6758 0.1587; H 0.0068 0.5384 0.2225; H 0.9132 0.6285 0.1743; H 0.8680 0.6619 0.3255; H 0.0213 0.7817 0.3945; H 0.9964 0.6094 0.3742; H 0.5867 0.4759 0.1961; H 0.5207 0.3332 0.1198; H 0.7022 0.4627 0.1263; H 0.7600 0.1764 0.2134; H 0.7989 0.2975 0.1354; H 0.6252 0.1558 0.1292; H 0.2976 0.9811 0.5336; H 0.3626 0.9451 0.4428; H 0.2057 0.9729 0.4316; H 0.3925 0.3511 0.5045; H 0.3106 0.2120 0.5679; H 0.2233 0.2116 0.4661; H 0.4192 0.0391 0.0440; H 0.4438 0.1953 0.9987; H 0.3286 0.0336 0.9426; H 0.0309 0.9216 0.0724; H 0.1788 0.8807 0.0897; H 0.0988 0.8790 0.9850; H 0.0538 0.3506 0.2752; H 0.1671 0.5102 0.3350; H 0.1606 0.3519 0.3694; H 0.5193 0.5240 0.2933; H 0.4275 0.4312 0.3752; H 0.4323 0.5955 0.3546; H 0.9278 0.9702 0.1461; H 0.8095 0.9981 0.2073; H 0.9896 0.1296 0.2073; H 0.9804 0.9729 0.4173; H 0.8412 0.0033 0.3613; H 0.0233 0.1309 0.3696; H 0.2964 0.7526 0.1148; H 0.4521 0.7398 0.1630; H 0.4638 0.9021 0.1336; H 0.4930 0.9257 0.3687; H 0.5752 0.0080 0.2814; H 0.5667 0.8431 0.3045; H 0.7537 0.3926 0.2680; H 0.5072 0.1885 0.5022; H 0.1802 0.1306 0.0041; H 0.2885 0.4950 0.2153; H 0.9016 0.8458 0.2744; H 0.2985 0.7380 0.2723"}, "gas": {"Ga(iPr-guan)3": {"search": "The learned potential OrbMol-v2 relaxed 40 shaken starts, with any groups turned, and no other isomer tried. DFT relaxed the shape that it has in the crystal's start, and the potential's lowest. They ended within 0.3 kJ/mol.", "ligand_atoms_at_bonding_distance": "Ga has 6 N", "dipole_D": 0.02, "symmetry_within_0.3_Å": {"symmetry_number": 6, "is_chiral": true}, "lowest_modes_cm-1": "43 43 51 56 68 68 72 72 78 78 79 81", "structure_Å": "Ga 0.000 0.000 0.000; N -2.768 -2.766 -0.337; N 2.622 -0.191 2.918; N 0.146 2.957 -2.581; N -0.473 -2.030 -0.337; N -2.053 -0.494 0.030; N 2.018 -0.210 0.585; N 0.374 0.036 2.078; N -0.151 2.075 -0.357; N 0.284 0.622 -1.997; C -1.784 -1.783 -0.217; C 1.690 -0.123 1.881; C 0.094 1.906 -1.664; C -2.758 -3.747 -1.402; C -3.870 -2.877 0.595; C 3.670 -1.190 2.954; C 2.609 0.733 4.033; C 1.197 3.071 -3.570; C -0.848 4.009 -2.611; C 1.088 -3.429 0.989; C 0.823 -3.811 -1.462; C -3.291 1.227 -1.257; C -3.965 0.671 1.080; C 3.939 -1.201 -0.618; C 3.412 1.224 -0.882; C -0.963 0.984 3.930; C -1.325 -1.376 3.205; C 1.085 3.271 1.430; C -1.293 3.845 0.940; C 1.458 -0.489 -3.869; C -0.969 -0.917 -3.484; C 0.100 -3.366 -0.182; C -3.364 0.105 -0.215; C 3.371 0.038 0.090; C -0.279 -0.263 3.351; C 0.027 3.357 0.324; C 0.145 0.130 -3.367; H -1.946 -3.532 -2.104; H -3.713 -3.704 -1.961; H -2.638 -4.781 -1.024; H -3.748 -2.157 1.412; H -3.889 -3.893 1.036; H -4.852 -2.703 0.113; H 3.548 -1.894 2.125; H 3.610 -1.763 3.900; H 4.682 -0.744 2.896; H 1.846 1.502 3.877; H 3.591 1.238 4.114; H 2.413 0.227 4.999; H 1.947 2.288 -3.415; H 0.814 2.997 -4.606; H 1.703 4.052 -3.469; H -0.419 5.004 -2.378; H -1.647 3.794 -1.894; H -1.302 4.069 -3.619; H 0.604 -3.184 1.944; H 1.898 -2.706 0.823; H 1.521 -4.439 1.070; H 0.155 -3.821 -2.336; H 1.246 -4.821 -1.342; H 1.651 -3.118 -1.680; H -4.287 1.675 -1.406; H -2.929 0.860 -2.227; H -2.599 2.005 -0.908; H -4.076 -0.097 1.859; H -4.956 1.114 0.890; H -3.309 1.461 1.478; H 3.309 -1.452 -1.486; H 3.969 -2.081 0.042; H 4.961 -1.009 -0.981; H 3.078 2.154 -0.405; H 2.748 1.021 -1.733; H 4.438 1.375 -1.256; H -0.255 1.810 4.092; H -1.446 0.754 4.893; H -1.739 1.338 3.233; H -0.875 -2.315 2.856; H -2.084 -1.069 2.472; H -1.817 -1.566 4.173; H 2.069 2.989 1.031; H 1.184 4.242 1.940; H 0.786 2.510 2.163; H -2.086 3.962 0.187; H -1.153 4.815 1.445; H -1.643 3.117 1.688; H 2.293 0.227 -3.844; H 1.349 -0.851 -4.904; H 1.730 -1.346 -3.234; H -1.947 -0.505 -3.199; H -0.749 -1.761 -2.817; H -1.038 -1.287 -4.520; H -0.716 -4.082 0.031; H -4.044 -0.674 -0.610; H 4.025 0.288 0.948; H 0.485 -0.616 4.070; H 0.374 4.107 -0.413; H -0.123 0.977 -4.026"}}}, "run_times": ["r²SCAN single point on a molecule, to choose its spin, in VASP (97 atoms): 86 s on 32 vCPUs (AMD EPYC).", "rev-vdW-DF2 relaxation of a crystal and its cell in VASP (194 atoms): 1,238 s on 16 vCPUs (AMD EPYC).", "rev-vdW-DF2 force constants of a crystal by finite differences in VASP, 8 runs (194 atoms): 4,001 to 6,226 s each on 16 vCPUs (AMD EPYC).", "phonons and free energies from the force constants, in Phonopy (194 atoms): 7 s on 4 vCPUs (Intel Xeon).", "single points on a crystal, up to r²SCAN+rVV10, in VASP (194 atoms): 1,004 s on 16 vCPUs (Intel Xeon).", "single points on a crystal, up to PBE0, in VASP (194 atoms): 6,572 s on 16 vCPUs (Intel Xeon).", "rev-vdW-DF2 single point on a molecule in its crystal's shape, in VASP (97 atoms): 152 s on 32 vCPUs (Intel Xeon).", "a search of a molecule's shapes, with the learned potential OrbMol-v2 (97 atoms): 448 s on 8 vCPUs (Intel Xeon).", "rev-vdW-DF2 relaxation of a molecule in VASP, 2 runs (97 atoms): 791 to 924 s each on 32 vCPUs (AMD EPYC, Intel Xeon).", "rev-vdW-DF2 force constants of a molecule by finite differences in VASP, 6 runs (97 atoms): 1,267 to 1,676 s each on 32 vCPUs (AMD EPYC).", "single points on a molecule, up to r²SCAN+rVV10, in VASP (97 atoms): 702 s on 32 vCPUs (AMD EPYC).", "single points on a molecule, up to PBE0, in VASP (97 atoms): 506 s on 32 vCPUs (AMD EPYC)."]}